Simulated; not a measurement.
{"formula": "LuBiO3", "space_group": "Pnma", "property": "point defect", "of": {"defect": "Bi on Lu's site"}, "method": {"name": "r²SCAN supercell at one k-point, searched from several starting structures in PBEsol, relaxed in VASP, given its energies by single points in our DFT code, corrected for its size, and set against HSE06's band edges", "program": "VASP 6.6.1 for the supercells' structures, with our DFT code for their energies, our DFT code for the band edges and the permittivity, and pydefect 0.10.1 for the correction", "known_error": "This sort of defect wasn't checked systematically, but donors' levels deeper than 0.1 eV were 0.4 eV from measured ones on average, and anion vacancies' 0.6 eV; formation energies were 0.5 eV off for Schottky and Frenkel pairs, nearly all in halides, and a like calculation of neutral oxygen vacancies was 0.8 eV off. All those tests but the oxygen vacancies' had VASP's energies for the supercells, and not our DFT code's. The cells weren't relaxed again in our DFT code, which would usually change the energies only slightly. A capture's relaxation and emission peak are more sensitive to that."}, "notes": ["Charges from +2 to 0 were calculated, in a supercell of 80 atoms whose images lie 11.4 Å apart. There, at one mean-value k-point, away from Γ, VASP relaxed eleven defect structures with PBEsol, and then, with r²SCAN, the best at each charge that the defect held. A relaxation stops, often at its first step in the second functional, once it is predicted to gain under 4 meV more in the first or 8 meV in the second, and that gain is counted. One that runs out of steps may have up to 50 meV left. The size correction (after Kumagai and Oba) uses a static permittivity of 25 to 45 by axis.", "Only the nearest neighbours are listed, so longer bonds may be left out. In such a compound of Bi, HSE06's gap may be too wide as well as too narrow, and the levels' depths err with it. The edges' error also passes into the formation energies of charged states, and of those with a shallow or localised carrier.", "The remaining notes are on the crystal's structure and ground state.", "With spin–orbit coupling a gap in r²SCAN is usually too narrow, so it needn't be nearer the real one than the gap without."], "caution": "Some of these results are doubtful; see the notes after them.", "values": {"host_band_gap_eV": 3.96, "stable_charges": [2, 0], "further_charges_may_be_stable": true, "transition_levels": [{"charges": "+2/0", "above_valence_band_eV": 0.85, "below_conduction_band_eV": 3.11}], "formation_energy_with_fermi_level_at_valence_band_top_eV": {"+2": -1.28, "+1": -0.28, "0": 0.42}, "formation_energy_with_fermi_level_in_mid_gap_eV": 0.42, "growth_for_these_energies": {"favours_the_defect": "most", "chemical_potentials_from_elements_at_0_K_eV": {"Bi": 0.0, "Lu": -6.44}, "in_equilibrium_with": ["the phases into which the crystal would decompose, in its place", "solid Bi₂O₃ from the Materials Project", "solid Lu₂O₃ from the Materials Project"]}, "capture_of_a_carrier": {"charge_before": 2, "captures": "electron", "zero_phonon_line_eV": 2.96, "relaxation_energy_eV": 1.09, "mean_phonon_energy_meV": 68, "huang_rhys_factor": 15.9, "classical_barrier_to_nonradiative_capture_eV": 0.81, "emission_peak_if_radiative_eV": 1.88, "emission_width_at_300_K_eV": 0.69}}, "structure": {"cell": {"a": 6.122, "b": 8.282, "c": 5.683}, "sites": [["Lu", "4a", 0, 0, 0], ["Bi", "4c", 0.0333, 0.25, 0.4878], ["O", "4c", 0.4538, 0.25, 0.639], ["O", "8d", 0.1828, 0.5635, 0.669]], "relaxed_in": "r²SCAN", "starting_structure": "a calculated one from the Open Quantum Materials Database"}, "ground_state": {"method": "r²SCAN", "program": "our DFT code", "energy_above_hull_meV_per_atom": 36, "magnetic_order": "none"}, "notes_on_the_results": {"notes": ["Aligned by the mean electrostatic potential, HSE06's valence-band top lies 0.46 eV below r²SCAN's, and its conduction-band bottom 0.17 eV above r²SCAN's, whose gap is 3.33 eV with the supercell's settings. These values leave out spin–orbit coupling, which narrows the ground state's gap by 0.46 eV. Unless it is said below, a deep level stays put while those edges move, so its depth changes by that edge's shift.", "The formation energies and levels are from single points in our DFT code with r²SCAN, at the same k-point, on the structures that VASP relaxed: the perfect cell's and the defect's at charges of +2, +1 and 0. The elements' energies are our DFT code's too, as the chemical potentials are. The structures, the spins, the orbitals that decide which states count and the relaxation that follows a capture are VASP's. So are r²SCAN's own gap and band edges above, and the energy by which the perfect crystal traps a carrier, which therefore compares only roughly with the energies here.", "The level (+2/0) takes more than one electron at once (negative U), and there the charge +1 lies 0.15 eV higher.", "At a charge of +2, it has 6 O at 2.14 Å, where Lu had 6 O at 2.24 Å. At a charge of 0, it has 6 O at 2.34 to 2.38 Å, where Lu had 6 O at 2.24 Å.", "These energies put the crystal 36 meV per atom above its competing phases of other formulas, so it is taken as level with them, which narrows the chemical potentials' range or fixes them.", "At a charge of +2 the defect can capture an electron from the conduction-band bottom, which frees 2.96 eV. The atoms then move, by 2.1 amu^½ Å in mass-weighted distance, and give 1.09 eV to phonons, so the emission peaks at 1.88 eV. Of that relaxation, 0.28 eV is the correction for the cell's size, mostly for the ions' polarisation beyond it. The motion and its forces are only those within the cell. By the forces that set off that motion, the phonons' mean energy is 68 meV, and so the Huang–Rhys factor is 16. That makes the band 0.64 eV wide at half its height in the cold, and 0.69 eV at 300 K. The two states' parabolas cross 0.81 eV up, which is the classical barrier to capture without light. Any error in HSE06's gap passes into these energies. This capture is at the level (+2/+1), 1.00 eV above the valence-band top and 2.96 eV below the conduction-band bottom. That isn't among the levels above, since the state at a charge of +1 misses being stable by 0.15 eV where it comes nearest. In that state, with one unpaired electron and 87% of the atoms' spin on one Bi and six O, it has 6 O at 2.25 to 2.27 Å, where Lu had 6 O at 2.24 Å. Stiff modes rule the phonons' mean energy, so the Huang–Rhys factor is a lower bound. The electron is taken from its band's edge, though by this method it first traps itself in this crystal, by 0.79 eV, which would lower the zero-phonon line by as much. In our tests in GaN, this method's emission peaks were 0.15 to 0.9 eV too low.", "No run was made at a negative charge, since the search stops where PBEsol shows no level of the defect's own for more electrons, so such a state isn't ruled out.", "O₂ is taken as no richer than at 1000 K and 1 bar, and all else is at 0 K. With the Fermi level less than 0.64 eV above the valence-band top its energy is below zero, so it would form until it had pushed the Fermi level back.", "Another form of this crystal is 5 meV per atom lower, so this one may be unstable to a distortion that this supercell can't hold.", "The remaining notes are on the crystal's structure and ground state.", "Without spin–orbit coupling, a wide gap in r²SCAN of an oxide of Bi is typically within about 10% of the measured edge of absorption."]}, "run_times": {"this_property": ["Our DFT code, r²SCAN single point (20 atoms, 36 k-points): 10 s on 4 vCPUs (AMD EPYC).", "Our DFT code, HSE06 single point with band energies (20 atoms, 24 k-points, bands at 3 k-points): 95 s on 16 vCPUs (AMD EPYC).", "Our DFT code, r²SCAN single point with band energies (20 atoms, 64 k-points, bands at 4 k-points): 17 s on 4 vCPUs (AMD EPYC).", "Our DFT code, r²SCAN DFPT Γ-point phonons, permittivity and Born charges with their ground state (20 atoms, 36 k-points, further k-points of its own for the field's response): 74 s on 16 vCPUs (AMD EPYC).", "pydefect, finite-size charge corrections, 10 runs: 2 to 3 s each on 4 vCPUs (AMD EPYC), summing to 24 s.", "Our DFT code, r²SCAN single point, 4 runs (80 atoms, 1 k-point): from 29 s to 47 s (spin-polarised, charged cell) on 4 vCPUs (Intel Xeon), summing to 2.3 min.", "Its runs, timed or not, include those on the perfect crystal, and any on an element, but not those behind its hull of competing phases."]}}